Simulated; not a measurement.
{"formula": "SrMn2Sb2", "space_group": "P-3m1", "property": "vacancy", "of": {"defect": "Sb vacancy", "charge": 0}, "method": {"name": "r²SCAN+rVV10 supercell, relaxed in a fixed cell", "program": "dft", "known_error": "In 25 pure metals the vacancy's energy was 0.3 eV from the measured one on average and up to 1.1 eV off, and five vacancies other than O's in compounds with a gap were 0.2 to 1.1 eV too low; no alloy or metallic compound was checked, and of magnetic compounds only two oxides, whose O vacancies were 0.3 and 0.9 eV too high."}, "notes": ["It is in an antiferromagnetic supercell of 60 atoms that repeats every 11.9 Å.", "In the compound the chemical potential of Sb is at most its element's, and wherever it is lower, the vacancy costs less by as much.", "Only the neutral defect was calculated, though in a crystal with a gap a charged one may cost less.", "The values leave out spin–orbit coupling.", "The remaining notes are on the crystal's structure and ground state.", "Without a U, the gap in r²SCAN+rVV10 of a compound with moments on an open d shell can be several times too narrow.", "With spin–orbit coupling a gap in r²SCAN+rVV10 is usually too narrow, so it needn't be nearer the real one than the gap without.", "r²SCAN+rVV10 can choose the wrong magnetic order, or give one to a crystal that really has none."], "structure": {"cell": {"a": 4.563, "c": 7.708}, "sites": [["Sr", "1a", 0, 0, 0], ["Mn", "2d", "1/3", "2/3", 0.3828], ["Sb", "2d", "1/3", "2/3", 0.7342]], "relaxed_in": "r²SCAN+rVV10", "starting_structure": "a calculated one from the Materials Project"}, "values": {"formation_energy_with_its_atom_put_in_its_element_eV": 3.74, "the_same_with_no_atom_moved_eV": 3.99, "element_as": "rhombohedral Sb (space group R-3m)", "change_of_net_moment_muB": 1.0}, "ground_state": {"method": "r²SCAN+rVV10", "program": "dft", "energy_above_hull_meV_per_atom": 0, "magnetic_order": "antiferromagnetic"}, "notes_on_the_results": {"notes": ["Relaxing moves the nearest atoms: 4 Mn by 0.08 to 0.42 Å inwards.", "The crystal's gap in r²SCAN+rVV10 is 0.38 eV, and the vacancy leaves no level deep in it, and no free electrons or holes. Its filled levels lie in the valence band or near it, so any electrons that it frees lie that low, which doesn't rule out a deep donor.", "A learned potential (PET-OMat) gave DFT its first guess, and found no other low minimum by pushing the atoms around this vacancy. Also relaxed: the same site from the undistorted crystal, 0.07 eV higher (its largest move is Mn's 0.53 Å and its highest filled level lies about 0.4 eV above the valence band)."]}, "run_times": {"this_property": ["The learned potential PET-OMat, relaxations of a supercell with a vacancy (59 atoms, 1 defect position): 72 s on 16 vCPUs (AMD EPYC).", "r²SCAN+rVV10 relaxation in a fixed cell, 3 runs (9 k-points, spin-polarised): from 1.7 min (60 atoms, 4 steps) to 5.6 min (59 atoms, 6 steps) on 16 vCPUs (Intel Xeon), summing to 11 min.", "r²SCAN+rVV10 single point, 2 runs (5 atoms, spin-polarised): 6 s (108 k-points) and 17 s (384 k-points) on 4 vCPUs (Intel Xeon).", "r²SCAN+rVV10 single point, 4 runs (59 atoms, spin-polarised): from 48 s (9 k-points) to 4.2 min (32 k-points) on 16 vCPUs (Intel Xeon), summing to 7.6 min.", "Together these used 5.4 vCPU-hours.", "Its runs, timed or not, include those on the perfect crystal, but not any shared ones behind its element's energy."]}}